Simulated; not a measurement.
{"formula": "YPd4In3", "space_group": "P4/mmm", "property": "electric field gradients and quadrupole couplings", "method": {"name": "r²SCAN", "program": "our DFT code", "known_error": "In our tests on 74 crystals, 83 quadrupole couplings of various elements lay typically 10% from the measured ones, and within 25% four times in five, though small ones can be far off."}, "notes": ["The gradients are for atoms at rest. Vzz is the tensor's principal value of largest size. A coupling is the size of eQVzz/h, for the isotope's tabulated quadrupole moment Q (Stone, IAEA, INDC(NDS)-0833, 2021). A site's number counts its element's sites in the structure's order.", "Spin–orbit coupling is left out, which can move the gradients at and beside In. In our tests it moved some heavy elements' by next to nothing, and Bi's in Bi₂Se₃ by over half.", "The gradient at Pd is what is left of large parts that cancel. In our repeats of gradients over 0.3 × 10²¹ V/m² that passed our other checks, our DFT code's and VASP's sizes differed by over a quarter at 3 of 36 sites of Pd and 12 of 55 of Pt."], "caution": "Some of these results are doubtful; see the notes after them.", "structure": {"cell": {"a": 4.683, "c": 6.706}, "sites": [["Y", "1a", 0, 0, 0], ["Pd", "4i", 0, 0.5, 0.2652], ["In", "1b", 0, 0, 0.5], ["In", "1c", 0.5, 0.5, 0], ["In", "1d", 0.5, 0.5, 0.5]], "relaxed_in": "r²SCAN", "starting_structure": "a calculated one from the Alexandria database"}, "values": {"sites": {"Y": {"Vzz_1e21_V_per_m2": -0.68, "asymmetry": 0.0}, "Pd": {"Vzz_1e21_V_per_m2": 1.88, "asymmetry": 0.64, "isotope": "105Pd", "quadrupole_coupling_size_MHz": 30.1, "highest_NQR_line_MHz": 8.44}, "In1": {"Vzz_1e21_V_per_m2": -6.69, "asymmetry": 0.0, "Vzz_axis": "along c", "isotope": "115In", "quadrupole_coupling_size_MHz": 125, "highest_NQR_line_MHz": 20.8}, "In2": {"Vzz_1e21_V_per_m2": 7.91, "asymmetry": 0.0, "Vzz_axis": "along c", "isotope": "115In", "quadrupole_coupling_size_MHz": 148, "highest_NQR_line_MHz": 24.6}, "In3": {"Vzz_1e21_V_per_m2": 3.16, "asymmetry": 0.0, "Vzz_axis": "along c", "isotope": "115In", "quadrupole_coupling_size_MHz": 59.0, "highest_NQR_line_MHz": 9.83}}}, "ground_state": {"method": "r²SCAN", "program": "our DFT code", "energy_above_hull_meV_per_atom": 33, "magnetic_order": "none"}, "repeats": [{"of": "a calculation of field gradients", "report": ["Electric field gradients at In, by VASP in r²SCAN, for the crystal at rest. Vzz is the tensor's principal value of largest size, in 10²¹ V/m², and η its asymmetry. C_Q is the size of eQVzz/h, for ¹¹⁵In, which has spin 9/2 and Q = +772 mb. Every atom is held where it was in our DFT code's calculation of the field gradients.", "In1: Vzz = −6.45 along c and η = 0, so ¹¹⁵In has C_Q = 120 MHz and its highest NQR line at 20.1 MHz.", "In2: Vzz = +7.72 along c and η = 0, so ¹¹⁵In has C_Q = 144 MHz and its highest NQR line at 24.0 MHz.", "In3: Vzz = +2.97 along c and η = 0, so ¹¹⁵In has C_Q = 55.4 MHz and its highest NQR line at 9.23 MHz.", "Of these sites In2 counts, since its gradient is the largest.", "Vzz at other sites: Y −0.71, Pd +1.59.", "Spin–orbit coupling is left out, which can move the gradients at and beside In.", "In our tests in r²SCAN, gradients of over 10²¹ V/m² differed between the two codes by 2.5% in the median, and by 14% or more at one site in ten.", "The number of sites follows from the structure, which the repeat holds, so it isn't checked."]}], "notes_on_the_results": {"notes": ["By Löwdin's projections, In1's p orbital along the axis of Vzz holds 0.87 electrons, and the two across it 0.71 each on average; In2's p orbital along the axis of Vzz holds 0.67 electrons, and the two across it 0.84 each on average; In3's p orbital along the axis of Vzz holds 0.68 electrons, and the two across it 0.73 each on average. These counts move charge from anions to cations, so they compare only between sites with like neighbours, and to about 0.03 electron. In our tests an imbalance of under 0.2 electron followed the gradient poorly.", "At Y and Pd, a coarser mesh of k-points may change the gradient by up to a quarter, or by 0.04 × 10²¹ V/m² where it is small."]}, "run_times": {"this_property": ["Our DFT code, r²SCAN single point with electric field gradients (8 atoms, 2,592 k-points): 17 s on 16 vCPUs (AMD EPYC).", "Our DFT code, r²SCAN single point with electric field gradients (8 atoms, 1,280 k-points): 24 s on 4 vCPUs (AMD EPYC).", "Our DFT code, r²SCAN single point (8 atoms, 640 k-points): 22 s on 4 vCPUs (AMD EPYC).", "Together these used 7.6 vCPU-minutes."]}}